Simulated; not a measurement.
{"formula": "BaHBr", "space_group": "P4/nmm", "property": "phonon spectrum", "method": {"name": "harmonic phonons by finite displacements in r²SCAN+rVV10", "program": "The DFT code for the forces and phonopy 4.13 for the interpolation, with our own scripts for the force constants and sums", "known_error": "In our tests of r²SCAN on insulators without moments, the highest optical frequency at Γ, without any longitudinal shift, was typically 1.3% from the measured one (91 crystals) and the entropy at 298 K 1.2% (62), with nine in ten within about 6 and 4%, but one soft polar mode was 30% too low."}, "notes": ["The force constants are from frozen waves at 10 distinct wavevectors, on a superlattice that is at least 18 Å across.", "The LO–TO splitting is from Born charges and ε∞ found by perturbation theory with r²SCAN.", "The optical frequencies at Γ are without the shift of the longitudinal modes.", "The sums over the modes are given whether or not the crystal survives to each temperature, and leave out anharmonicity and thermal expansion.", "An instability between the calculated wavevectors could be missed, as could a weak one to a uniform strain.", "The Debye temperature is that of a Debye spectrum with the same mean frequency, and can lie far from the usual one, which rests on the sound waves.", "The dispersion's lines are in the reciprocal axes of the conventional cell, and run from Γ up to the wave that doubles the primitive cell. A point with * is interpolated, which is least sure for the lowest branches, and can make a real mode imaginary. At ζ = 0 the longitudinal modes have their shift for that direction.", "The remaining notes are on the crystal's structure and ground state.", "The gap in r²SCAN+rVV10 is typically 20 to 30% too narrow, by our tests."], "values": {"has_imaginary_modes": false, "highest_frequency_cm-1": 970, "optical_frequencies_at_gamma_cm-1": [73, 73, 94, 96, 101, 101, 112, 112, 112, 731, 731, 770, 783, 783, 873], "highest_longitudinal_frequency_at_gamma_cm-1": 970, "frequencies_at_zone_boundary_cm-1": {"Z": [35, 35, 58, 60, 60, 71, 106, 106, 106, 110, 110, 140, 730, 730, 771, 782, 782, 970], "R": [53, 53, 77, 77, 81, 81, 91, 91, 115, 115, 128, 128, 757, 757, 777, 777, 829, 829], "A": [62, 62, 79, 79, 82, 82, 105, 105, 111, 111, 118, 118, 726, 726, 759, 759, 872, 872], "M": [68, 68, 76, 76, 93, 93, 98, 98, 102, 102, 121, 121, 727, 727, 758, 758, 892, 892], "X": [69, 69, 76, 76, 84, 84, 92, 92, 100, 100, 127, 127, 758, 758, 778, 778, 838, 838]}, "dispersion_cm-1": {"(ζ, 0, 0)": {"ζ = 0": [0, 0, 0, 72, 72, 94, 96, 101, 112, 112, 112, 126, 731, 770, 783, 783, 867, 873], "ζ = 1/8*": [19, 21, 33, 74, 76, 94, 96, 100, 110, 110, 112, 127, 733, 769, 781, 785, 863, 866], "ζ = 1/4*": [39, 42, 63, 77, 79, 87, 98, 103, 104, 105, 113, 129, 740, 769, 776, 786, 850, 854], "ζ = 3/8*": [56, 60, 78, 80, 81, 86, 94, 95, 96, 107, 120, 130, 749, 767, 771, 784, 839, 844], "ζ = 1/2": [69, 69, 76, 76, 84, 84, 92, 92, 100, 100, 127, 127, 758, 758, 778, 778, 838, 838]}, "(ζ, ζ, 0)": {"ζ = 0": [0, 0, 0, 72, 72, 94, 96, 101, 112, 112, 112, 126, 731, 770, 783, 783, 867, 873], "ζ = 1/8*": [26, 27, 48, 77, 78, 91, 97, 101, 108, 108, 113, 127, 728, 768, 777, 789, 860, 869], "ζ = 1/4": [48, 51, 80, 80, 88, 88, 97, 97, 101, 105, 116, 122, 728, 758, 764, 791, 849, 878], "ζ = 3/8*": [63, 67, 77, 77, 88, 90, 96, 101, 106, 108, 114, 119, 728, 735, 760, 770, 875, 888], "ζ = 1/2": [68, 68, 76, 76, 93, 93, 98, 98, 102, 102, 121, 121, 727, 727, 758, 758, 892, 892]}, "(0, 0, ζ)": {"ζ = 0": [0, 0, 0, 72, 72, 96, 101, 101, 112, 112, 112, 131, 731, 731, 770, 783, 783, 970], "ζ = 1/8*": [11, 11, 17, 71, 71, 95, 102, 102, 110, 112, 112, 133, 730, 730, 771, 783, 783, 970], "ζ = 1/4*": [22, 22, 33, 67, 67, 89, 103, 103, 108, 111, 111, 137, 730, 730, 771, 783, 783, 970], "ζ = 3/8*": [31, 31, 48, 62, 62, 79, 105, 105, 106, 111, 111, 139, 730, 730, 771, 782, 782, 970], "ζ = 1/2": [35, 35, 58, 60, 60, 71, 106, 106, 106, 110, 110, 140, 730, 730, 771, 782, 782, 970]}}, "density_of_states": {"bin_width_cm-1": 50, "percent_of_modes": [4, 37, 25, 0, 0, 0, 0, 0, 0, 0, 0, 0, 0, 0, 7, 16, 4, 6, 0, 0]}, "mean_frequency_cm-1": 323, "mean_frequency_by_element_cm-1": {"Ba": 89, "H": 790, "Br": 91}, "debye_temperature_of_the_mean_frequency_K": 620, "widest_gap_cm-1": 586, "branch_groups": [{"branches": 12, "range_cm-1": [0, 140], "kinetic_energy_percent": {"Br": 50, "Ba": 50}}, {"branches": 6, "range_cm-1": [726, 970], "kinetic_energy_percent": {"H": 100}}], "zero_point_energy_meV_per_atom": 60.1, "vibrational_free_energy_meV_per_atom": {"50 K": 59, "100 K": 54, "200 K": 33, "298 K": 3, "600 K": -123, "1000 K": -346}, "vibrational_entropy_J_per_K_mol_atoms": {"50 K": 5.8, "100 K": 14.4, "200 K": 25.2, "298 K": 32.4, "600 K": 47.2, "1000 K": 59.2}, "isochoric_heat_capacity_J_per_K_mol_atoms": {"50 K": 9.9, "100 K": 14.4, "200 K": 17.0, "298 K": 19.2, "600 K": 22.8, "1000 K": 24.1}, "isochoric_specific_heat_at_298_K_J_per_g_K": 0.263, "mean_on_site_force_constant_N_per_m": {"Ba": 78, "H": 37, "Br": 43}, "rms_displacement_along_one_axis_at_298_K_Å": {"Ba": 0.106, "H": 0.168, "Br": 0.123}, "rms_displacement_along_one_axis_at_0_K_Å": {"Ba": 0.04, "H": 0.148, "Br": 0.05}, "rms_displacement_by_axis_at_298_K_Å": {"Ba": {"c": 0.118, "perpendicular to c": 0.099}, "H": {"c": 0.168, "perpendicular to c": 0.168}, "Br": {"c": 0.129, "perpendicular to c": 0.12}}}, "structure": {"origin_choice": 2, "cell": {"a": 4.52, "c": 7.32}, "sites": [["Ba", "2c", 0.25, 0.25, 0.1943], ["H", "2a", 0.75, 0.25, 0], ["Br", "2c", 0.25, 0.25, 0.6568]], "relaxed_in": "r²SCAN+rVV10", "starting_structure": "a measured one from the Crystallography Open Database"}, "ground_state": {"method": "r²SCAN+rVV10", "program": "dft", "energy_above_hull_meV_per_atom": 0, "magnetic_order": "none"}, "notes_on_the_results": {"notes": ["The zone's boundary is listed only where a wave doubles the cell. The softest mode there has 76% of its kinetic energy on Ba and 24% on Br, and moves the atoms mostly perpendicular to c."]}, "run_times": {"this_property": ["r²SCAN+rVV10 single point (6 atoms, 256 k-points): 7 s on 4 vCPUs (AMD EPYC).", "r²SCAN+rVV10 single point, 36 runs: from 7 s (12 atoms, 128 k-points) to 23 s (24 atoms, 64 k-points) on 16 vCPUs (AMD EPYC), summing to 8.9 min.", "r²SCAN DFPT permittivity and Born charges with their ground state (6 atoms, 64 k-points, further k-points of its own for the field's response): 10 s on 4 vCPUs (AMD EPYC).", "phonopy, phonon spectrum and thermal properties from given force constants (6 atoms): 1 s on 4 vCPUs (Intel Xeon).", "phonopy, phonon density of states from given force constants (6 atoms): 1 s on 4 vCPUs (Intel Xeon).", "phonopy, phonon dispersion from given force constants (6 atoms): 1 s on 4 vCPUs (Intel Xeon).", "Together these used 2.4 vCPU-hours."]}}